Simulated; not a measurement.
{"formula": "FeAsO4", "space_group": "P2_1/c", "property": "phonon spectrum", "method": {"name": "harmonic phonons by finite displacements in r²SCAN+U", "program": "The DFT code for the forces and phonopy 4.13 for the interpolation, with our own scripts for the force constants and sums", "known_error": "In our tests of r²SCAN on magnetic insulators, mostly with a U, the highest optical frequency at Γ, without any longitudinal shift, was typically 1% from the measured one and at worst 35% (17 crystals), and the entropy, which lacks the spins' part, up to 22% too low (4)."}, "notes": ["The force constants are from frozen waves at 12 distinct wavevectors, on a superlattice that is at least 15 Å across.", "The LO–TO splitting is from Born charges and ε∞ found by perturbation theory with PBEsol+U, on the crystal as relaxed in PBEsol+U, with a U of 3.5 eV on Fe, so the longitudinal modes and the highest frequency are less sure than the rest.", "The optical frequencies at Γ are without the shift of the longitudinal modes.", "The sums over the modes are given whether or not the crystal survives to each temperature, and leave out anharmonicity, thermal expansion and the spins' part.", "An instability between the calculated wavevectors could be missed, as could a weak one to a uniform strain.", "The Debye temperature is that of a Debye spectrum with the same mean frequency, and can lie far from the usual one, which rests on the sound waves.", "The dispersion's lines are in the reciprocal axes of the conventional cell, and run from Γ up to the wave that doubles the primitive cell. A point with * is interpolated, which is least sure for the lowest branches, and can make a real mode imaginary. At ζ = 0 the longitudinal modes have their shift for that direction.", "Wavevectors q are in the reciprocal axes of the conventional cell.", "The remaining notes are on the crystal's structure and ground state.", "In our tests on oxides, the gap in r²SCAN with a U missed measured ones by 0.5 eV on average, and was about as often too wide as too narrow.", "r²SCAN+U can choose the wrong magnetic order, or give one to a crystal that really has none."], "caution": "The crystal's structure or ground state is in some doubt; see the notes after the results.", "structure": {"cell": {"a": 5.04, "b": 8.133, "c": 7.991, "beta": 113.24}, "sites": [["Fe", "4e", 0.0895, 0.0398, 0.3252], ["As", "4e", 0.3491, 0.7022, 0.5744], ["O", "4e", 0.1339, 0.6256, 0.0242], ["O", "4e", 0.2353, 0.5781, 0.3923], ["O", "4e", 0.308, 0.2365, 0.3673], ["O", "4e", 0.3268, 0.6038, 0.7524]], "relaxed_in": "r²SCAN+U (U = 2.5 eV on Fe)", "starting_structure": "a measured one from the Crystallography Open Database"}, "values": {"has_imaginary_modes": false, "highest_frequency_cm-1": 975, "optical_frequencies_at_gamma_cm-1": [85, 100, 103, 121, 127, 131, 137, 142, 144, 149, 151, 165, 174, 181, 197, 205, 206, 208, 216, 228, 230, 231, 242, 243, 247, 253, 262, 271, 274, 292, 308, 329, 342, 345, 347, 364, 364, 380, 382, 392, 414, 418, 431, 437, 438, 461, 462, 467, 493, 495, 499, 505, 535, 711, 718, 798, 803, 827, 830, 835, 836, 841, 892, 902, 904, 914, 916, 919, 956], "highest_longitudinal_frequency_at_gamma_cm-1": 974, "frequencies_at_zone_boundary_cm-1": {"q = (1/2, 1/2, 0)": [51, 51, 93, 93, 111, 111, 119, 119, 130, 130, 152, 152, 166, 166, 167, 167, 188, 188, 190, 190, 215, 215, 218, 218, 229, 229, 245, 245, 257, 257, 275, 275, 289, 289, 326, 326, 342, 342, 369, 369, 390, 390, 412, 412, 423, 423, 446, 446, 472, 472, 477, 477, 503, 503, 526, 526, 715, 715, 811, 811, 835, 835, 839, 839, 871, 871, 908, 908, 916, 916, 947, 947], "q = (1/2, 0, 0)": [54, 67, 78, 105, 106, 108, 111, 121, 122, 132, 149, 151, 153, 154, 174, 175, 183, 188, 190, 194, 208, 216, 224, 228, 233, 236, 244, 250, 251, 254, 256, 273, 308, 311, 325, 333, 340, 346, 353, 374, 384, 400, 401, 406, 426, 438, 440, 448, 455, 469, 480, 485, 496, 505, 515, 540, 713, 722, 803, 830, 830, 836, 838, 838, 839, 902, 904, 906, 918, 919, 946, 948], "q = (0, 1/2, 0)": [57, 57, 60, 60, 99, 99, 118, 118, 133, 133, 144, 144, 163, 163, 172, 172, 192, 192, 206, 206, 216, 216, 220, 220, 237, 237, 240, 240, 260, 260, 277, 277, 305, 305, 333, 333, 341, 341, 366, 366, 382, 382, 414, 414, 434, 434, 450, 450, 458, 458, 480, 480, 495, 495, 524, 524, 735, 735, 800, 800, 832, 832, 840, 840, 887, 887, 905, 905, 918, 918, 953, 953], "q = (0, 0, 1/2)": [63, 63, 72, 72, 106, 106, 120, 120, 127, 127, 140, 140, 154, 154, 171, 171, 192, 192, 198, 198, 216, 216, 227, 227, 237, 237, 239, 239, 269, 269, 288, 288, 308, 308, 327, 327, 343, 343, 361, 361, 390, 390, 404, 404, 422, 422, 444, 444, 451, 451, 491, 491, 497, 497, 546, 546, 715, 715, 801, 801, 828, 828, 837, 837, 881, 881, 908, 908, 914, 914, 970, 970], "q = (0, 1/2, 1/2)": [72, 72, 76, 76, 96, 96, 118, 118, 126, 126, 150, 150, 157, 157, 184, 184, 201, 201, 205, 205, 207, 207, 227, 227, 228, 228, 238, 238, 259, 259, 269, 269, 316, 316, 320, 320, 350, 350, 357, 357, 398, 398, 402, 402, 434, 434, 440, 440, 458, 458, 488, 488, 493, 493, 535, 535, 729, 729, 799, 799, 832, 832, 834, 834, 878, 878, 905, 905, 917, 917, 965, 965], "q = (1/2, 0, 1/2)": [73, 73, 96, 96, 111, 111, 125, 125, 130, 130, 150, 150, 163, 163, 175, 175, 180, 180, 206, 206, 214, 214, 218, 218, 229, 229, 242, 242, 251, 251, 282, 282, 295, 295, 311, 311, 346, 346, 369, 369, 391, 391, 397, 397, 432, 432, 452, 452, 463, 463, 489, 489, 499, 499, 533, 533, 718, 718, 810, 810, 831, 831, 837, 837, 868, 868, 908, 908, 919, 919, 952, 952], "q = (1/2, 1/2, 1/2)": [93, 93, 108, 108, 110, 110, 114, 114, 128, 128, 153, 153, 162, 162, 169, 169, 183, 183, 197, 197, 213, 213, 222, 222, 229, 229, 231, 231, 256, 256, 270, 270, 318, 318, 322, 322, 338, 338, 356, 356, 390, 390, 398, 398, 438, 438, 442, 442, 475, 475, 482, 482, 504, 504, 530, 530, 716, 716, 811, 811, 835, 835, 837, 837, 874, 874, 898, 898, 921, 921, 951, 951]}, "dispersion_cm-1": {"(ζ, 0, 0)": {"ζ = 0": [0, 0, 0, 85, 100, 103, 121, 127, 131, 142, 143, 144, 149, 151, 165, 174, 181, 197, 205, 206, 212, 216, 227, 230, 231, 242, 244, 247, 253, 262, 271, 274, 292, 308, 329, 345, 347, 349, 364, 367, 382, 392, 409, 418, 431, 433, 437, 438, 461, 463, 467, 493, 499, 504, 505, 535, 711, 729, 798, 803, 827, 830, 836, 841, 885, 903, 904, 914, 916, 919, 944, 956], "ζ = 1/4*": [44, 56, 72, 86, 109, 112, 112, 120, 125, 130, 140, 144, 157, 157, 168, 173, 179, 182, 199, 212, 213, 219, 227, 231, 231, 237, 245, 246, 248, 257, 267, 273, 300, 315, 319, 334, 341, 349, 361, 369, 387, 390, 407, 411, 433, 434, 444, 450, 450, 457, 478, 487, 498, 505, 514, 539, 711, 726, 802, 811, 829, 830, 836, 839, 877, 894, 905, 912, 916, 918, 949, 951], "ζ = 1/2": [54, 67, 78, 105, 106, 108, 111, 121, 122, 132, 149, 151, 153, 154, 174, 175, 183, 188, 190, 194, 208, 216, 224, 228, 233, 236, 244, 250, 251, 254, 256, 273, 308, 311, 325, 333, 340, 346, 353, 374, 384, 400, 401, 406, 426, 438, 440, 448, 455, 469, 480, 485, 496, 505, 515, 540, 713, 722, 803, 830, 830, 836, 838, 838, 839, 902, 904, 906, 918, 919, 946, 948]}, "(0, ζ, 0)": {"ζ = 0": [0, 0, 0, 85, 100, 103, 121, 127, 131, 137, 142, 144, 149, 151, 165, 179, 181, 197, 205, 206, 208, 216, 227, 230, 231, 242, 243, 251, 262, 262, 271, 292, 308, 309, 329, 342, 345, 348, 364, 364, 380, 382, 392, 414, 425, 435, 438, 461, 461, 463, 467, 493, 495, 499, 505, 537, 718, 746, 798, 803, 830, 835, 836, 841, 880, 892, 903, 914, 914, 916, 946, 956], "ζ = 1/4*": [31, 33, 54, 78, 96, 97, 118, 122, 131, 135, 139, 151, 154, 155, 174, 181, 188, 191, 205, 207, 212, 215, 219, 225, 237, 240, 241, 246, 261, 263, 270, 287, 306, 308, 327, 339, 342, 348, 359, 368, 380, 382, 402, 422, 423, 434, 445, 456, 457, 463, 474, 485, 492, 501, 511, 533, 724, 744, 799, 802, 830, 833, 838, 841, 882, 891, 902, 910, 917, 917, 948, 955], "ζ = 1/2": [57, 57, 60, 60, 99, 99, 118, 118, 133, 133, 144, 144, 163, 163, 172, 172, 192, 192, 206, 206, 216, 216, 220, 220, 237, 237, 240, 240, 260, 260, 277, 277, 305, 305, 333, 333, 341, 341, 366, 366, 382, 382, 414, 414, 434, 434, 450, 450, 458, 458, 480, 480, 495, 495, 524, 524, 735, 735, 800, 800, 832, 832, 840, 840, 887, 887, 905, 905, 918, 918, 953, 953]}, "(0, 0, ζ)": {"ζ = 0": [0, 0, 0, 85, 100, 103, 121, 127, 133, 137, 142, 144, 149, 151, 165, 174, 181, 197, 205, 206, 208, 216, 227, 231, 236, 242, 247, 253, 262, 263, 272, 274, 292, 308, 329, 345, 347, 350, 364, 369, 382, 384, 392, 414, 418, 431, 437, 438, 461, 466, 467, 493, 499, 505, 535, 544, 711, 721, 798, 803, 827, 830, 836, 841, 860, 903, 904, 910, 914, 919, 956, 969], "ζ = 1/4*": [33, 35, 65, 88, 97, 107, 109, 111, 130, 132, 145, 150, 154, 163, 164, 179, 186, 187, 194, 207, 211, 220, 228, 230, 235, 236, 246, 249, 255, 273, 280, 282, 291, 318, 327, 337, 346, 347, 362, 363, 387, 391, 391, 415, 415, 428, 438, 442, 455, 458, 480, 494, 498, 501, 540, 545, 712, 719, 799, 802, 827, 830, 836, 839, 866, 898, 906, 910, 914, 915, 962, 970], "ζ = 1/2": [63, 63, 72, 72, 106, 106, 120, 120, 127, 127, 140, 140, 154, 154, 171, 171, 192, 192, 198, 198, 216, 216, 227, 227, 237, 237, 239, 239, 269, 269, 288, 288, 308, 308, 327, 327, 343, 343, 361, 361, 390, 390, 404, 404, 422, 422, 444, 444, 451, 451, 491, 491, 497, 497, 546, 546, 715, 715, 801, 801, 828, 828, 837, 837, 881, 881, 908, 908, 914, 914, 970, 970]}}, "density_of_states": {"bin_width_cm-1": 50, "percent_of_modes": [1, 6, 9, 10, 13, 6, 8, 6, 8, 7, 4, 0, 0, 0, 3, 0, 8, 3, 6, 2]}, "mean_frequency_cm-1": 407, "mean_frequency_by_element_cm-1": {"Fe": 263, "As": 329, "O": 462}, "debye_temperature_of_the_mean_frequency_K": 781, "widest_gap_cm-1": 139, "branch_groups": [{"branches": 56, "range_cm-1": [0, 572], "kinetic_energy_percent": {"O": 60, "Fe": 21, "As": 18}}, {"branches": 2, "range_cm-1": [711, 746], "kinetic_energy_percent": {"O": 84, "As": 15}}, {"branches": 12, "range_cm-1": [798, 922], "kinetic_energy_percent": {"O": 89}}, {"branches": 2, "range_cm-1": [943, 975], "kinetic_energy_percent": {"O": 87, "As": 12}}], "zero_point_energy_meV_per_atom": 75.7, "vibrational_free_energy_meV_per_atom": {"50 K": 75, "100 K": 74, "200 K": 65, "298 K": 50, "600 K": -33, "1000 K": -196}, "vibrational_entropy_J_per_K_mol_atoms": {"50 K": 1.2, "100 K": 4.6, "200 K": 12.1, "298 K": 18.6, "600 K": 32.9, "1000 K": 44.8}, "isochoric_heat_capacity_J_per_K_mol_atoms": {"50 K": 2.7, "100 K": 7.6, "200 K": 14.3, "298 K": 18.0, "600 K": 22.5, "1000 K": 24.0}, "isochoric_specific_heat_at_298_K_J_per_g_K": 0.553, "mean_on_site_force_constant_N_per_m": {"Fe": 292, "As": 752, "O": 276}, "rms_displacement_along_one_axis_at_298_K_Å": {"Fe": 0.077, "As": 0.072, "O": 0.102}, "rms_displacement_along_one_axis_at_0_K_Å": {"Fe": 0.04, "As": 0.035, "O": 0.061}, "rms_displacement_by_axis_at_298_K_Å": {"Fe": {"a": 0.078, "b": 0.076, "c": 0.075}, "As": {"a": 0.073, "b": 0.066, "c": 0.076}, "O": {"a": 0.104, "b": 0.095, "c": 0.108}}}, "measured": ["Measured on FeAsO4 (phase not stated): heat capacity 117.05 J/(mol K) (298 K).", "Measured on FeAsO4 (phase not stated): heat capacity 19.508 J/(K·mol of atoms) (298 K).", "Measured on FeAsO4 (phase not stated): standard entropy 161.54 J/(mol K) (298 K)."], "ground_state": {"method": "r²SCAN+U", "program": "dft", "energy_above_hull_meV_per_atom": 0, "magnetic_order": "antiferromagnetic"}, "notes_on_the_results": {"notes": ["The zone's boundary is listed only where a wave doubles the cell. The softest mode there has 52% of its kinetic energy on O, 27% on As and 20% on Fe. O moves furthest.", "The forces are those of its calculated antiferromagnetic order at 0 K.", "The remaining notes are on the crystal's structure and ground state.", "A non-collinear magnetic order, of which none was calculated, is likely to be lower."]}, "run_times": {"this_property": ["r²SCAN+U single point, 164 runs (spin-polarised): from 22 s (24 atoms, 64 k-points) to 2.4 min (48 atoms, 32 k-points) on 16 vCPUs (AMD EPYC), summing to 3.0 h.", "r²SCAN+U single point, 72 runs (96 atoms, 16 k-points, spin-polarised): 65 s to 5.8 min each on 16 vCPUs, summing to 3.5 h.", "PBEsol+U single point (24 atoms, 36 k-points, spin-polarised): 58 s on 4 vCPUs (AMD EPYC).", "PBEsol+U single point (24 atoms, 144 k-points, spin-polarised): 29 s on 16 vCPUs (AMD EPYC).", "PBEsol+U relaxation (24 atoms, 36 k-points, spin-polarised, 6 steps): 27 s on 16 vCPUs (AMD EPYC).", "PBEsol+U single point with band energies, 3 runs (24 atoms, 144 k-points, spin-polarised): from 33 s (bands at 18 k-points) to 63 s (bands at 89 k-points) on 16 vCPUs (AMD EPYC), summing to 2.2 min.", "PBEsol+U DFPT permittivity and Born charges with their ground state (24 atoms, 60 k-points, 96-point k-mesh for the field's response in a reduced basis, spin-polarised): 6.0 min on 16 vCPUs (AMD EPYC).", "phonopy, phonon spectrum and thermal properties from given force constants (24 atoms): 7 s on 4 vCPUs (AMD EPYC).", "phonopy, phonon density of states from given force constants (24 atoms): 3 s on 4 vCPUs (AMD EPYC).", "phonopy, phonon dispersion from given force constants (24 atoms): 2 s on 4 vCPUs (AMD EPYC).", "Together these used 106 vCPU-hours."]}}